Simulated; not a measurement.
{"formula": "Cs2AuBr5", "space_group": "I4mm", "property": "Bader charges", "method": {"name": "r²SCAN+rVV10, with Bader's analysis of the density", "program": "our DFT code", "known_error": "In our tests on over 100 crystals, our DFT code's and VASP's mean charges of an element differed by 0.01 e in the median, and by about 0.3 e at most, in perchlorates, where our DFT code's match a calculation with all the electrons."}, "notes": ["Sites are numbered by element in the order of the structure's list, and are given only where an element's atoms differ by 0.05 e or more.", "A Bader charge is not an oxidation state: in a salt it's usually smaller, and in an alloy it also counts how the atoms share the space.", "Our own script averages the atoms' charges, and gives any maximum of the density on a bond between two like atoms of a non-metal or metalloid to those atoms.", "The values leave out spin–orbit coupling."], "caution": "The crystal's structure or ground state is in some doubt; see the notes after the results.", "structure": {"cell": {"a": 7.593, "c": 10.306}, "sites": [["Cs", "4b", 0, 0.5, 0], ["Au", "2a", 0, 0, 0.2349], ["Br", "2a", 0, 0, 0.9361], ["Br", "8c", 0.2304, 0.2304, 0.2535]], "relaxed_in": "r²SCAN+rVV10", "starting_structure": "a calculated one from the Alexandria database"}, "values": {"mean_charges_e": {"Cs": 0.85, "Au": 0.48, "Br": -0.44}, "charges_of_unlike_sites_e": {"Br1": -0.62, "Br2": -0.39}, "mean_basin_volumes_Å3": {"Cs": 38.0, "Au": 22.3, "Br": 36.3}}, "ground_state": {"method": "r²SCAN+rVV10", "program": "our DFT code", "energy_above_hull_meV_per_atom": 18, "magnetic_order": "none"}, "notes_on_the_results": {"notes": ["The basins leave out 6% of the cell, where the density is under 0.001 electrons per bohr³.", "The remaining notes are on the crystal's structure and ground state.", "The crystal's relaxation moved far from the starting structure.", "In our tests on compounds of Rh, Ir, Pd, Pt or Au with oxygen or a halogen, so narrow a gap in r²SCAN+rVV10 was typically 45 to 65% narrower than HSE06's, which may itself be too wide."]}, "run_times": {"this_property": ["Our DFT code, r²SCAN+rVV10 single point with Bader charges (8 atoms, 5×5×5 k-mesh): 25 s on 4 vCPUs (Intel Xeon)."]}}